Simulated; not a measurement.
{"formula": "BaBe2Si2O7", "space_group": "Pmn2_1", "property": "shifts of the vibrations at Γ with pressure", "method": {"name": "harmonic modes at Γ, from force constants by perturbation theory in r²SCAN, in cells with 2% less and more volume, with the shape and atoms relaxed", "program": "The DFT code, with our own scripts for the modes and their slopes", "known_error": "In our tests on 14 insulators without moments, half of 62 measured slopes, all under 10 cm⁻¹ per GPa, were met within 0.4, and nine in ten within 1.1."}, "notes": ["A Grüneisen parameter is −d ln ν/d ln V, and a slope is that times the frequency over the bulk modulus, both at zero pressure and 0 K.", "In our tests, two codes' Grüneisen parameters differed by up to 0.15 for lines above 170 cm⁻¹, and mostly by up to 0.4 for those from 90 to 150, and none under 90 was compared. For a line near 90 cm⁻¹ that pressure softens fast, they were −5.9 and −4.4.", "Polar modes are taken at their transverse frequencies.", "The remaining notes are on the crystal's structure and ground state.", "The gap in r²SCAN is typically 20 to 30% too narrow, by our tests."], "values": {"highest_mode_slope_cm-1_per_GPa": 5.0, "highest_mode_gruneisen_parameter": 0.44, "least_gruneisen_parameter_of_modes_from_50_cm-1": 0.15, "modes": [{"frequency_cm-1": 73, "symmetry": "A1", "allowed_in": "Raman and infrared", "gruneisen_parameter": 3.0, "slope_cm-1_per_GPa": 2.4, "kinetic_energy_and_motion": "Ba 97%"}, {"frequency_cm-1": 80, "symmetry": "B2", "allowed_in": "Raman and infrared", "gruneisen_parameter": 2.8, "slope_cm-1_per_GPa": 2.4, "kinetic_energy_and_motion": "Ba 97%"}, {"frequency_cm-1": 95, "symmetry": "B1", "allowed_in": "Raman and infrared", "gruneisen_parameter": 3.5, "slope_cm-1_per_GPa": 3.6, "kinetic_energy_and_motion": "Ba 54%, O 29%"}, {"frequency_cm-1": 99, "symmetry": "A2", "allowed_in": "Raman", "gruneisen_parameter": 2.3, "slope_cm-1_per_GPa": 2.4, "kinetic_energy_and_motion": "Ba 89%"}, {"frequency_cm-1": 104, "symmetry": "B2", "allowed_in": "Raman and infrared", "gruneisen_parameter": 3.5, "slope_cm-1_per_GPa": 3.9, "kinetic_energy_and_motion": "Ba 57%, O 28%"}, {"frequency_cm-1": 109, "symmetry": "A1", "allowed_in": "Raman and infrared", "gruneisen_parameter": 3.4, "slope_cm-1_per_GPa": 4.0, "kinetic_energy_and_motion": "Ba 56%, O 30%"}, {"frequency_cm-1": 119, "symmetry": "B1", "allowed_in": "Raman and infrared", "gruneisen_parameter": 1.6, "slope_cm-1_per_GPa": 2.0, "kinetic_energy_and_motion": "O 62%, Si 24%"}, {"frequency_cm-1": 124, "symmetry": "A2", "allowed_in": "Raman", "gruneisen_parameter": 1.2, "slope_cm-1_per_GPa": 1.6, "kinetic_energy_and_motion": "O 57%, Si 24%"}, {"frequency_cm-1": 177, "symmetry": "A2", "allowed_in": "Raman", "gruneisen_parameter": 1.14, "slope_cm-1_per_GPa": 2.2, "kinetic_energy_and_motion": "O 73%, Si 25%"}, {"frequency_cm-1": 192, "symmetry": "B2", "allowed_in": "Raman and infrared", "gruneisen_parameter": 0.63, "slope_cm-1_per_GPa": 1.3, "kinetic_energy_and_motion": "O 78%, Si 18%"}, {"frequency_cm-1": 205, "symmetry": "B1", "allowed_in": "Raman and infrared", "gruneisen_parameter": 1.67, "slope_cm-1_per_GPa": 3.7, "kinetic_energy_and_motion": "O 89%"}, {"frequency_cm-1": 206, "symmetry": "A1", "allowed_in": "Raman and infrared", "gruneisen_parameter": 0.43, "slope_cm-1_per_GPa": 1.0, "kinetic_energy_and_motion": "O 66%, Si 30%"}, {"frequency_cm-1": 208, "symmetry": "B2", "allowed_in": "Raman and infrared", "gruneisen_parameter": 1.54, "slope_cm-1_per_GPa": 3.5, "kinetic_energy_and_motion": "O 83%"}, {"frequency_cm-1": 211, "symmetry": "A1", "allowed_in": "Raman and infrared", "gruneisen_parameter": 1.78, "slope_cm-1_per_GPa": 4.0, "kinetic_energy_and_motion": "O 92%"}, {"frequency_cm-1": 227, "symmetry": "A2", "allowed_in": "Raman", "gruneisen_parameter": 0.46, "slope_cm-1_per_GPa": 1.1, "kinetic_energy_and_motion": "O 82%"}, {"frequency_cm-1": 240, "symmetry": "B2", "allowed_in": "Raman and infrared", "gruneisen_parameter": 0.91, "slope_cm-1_per_GPa": 2.4, "kinetic_energy_and_motion": "O 73%, Si 16%"}, {"frequency_cm-1": 271, "symmetry": "A1", "allowed_in": "Raman and infrared", "gruneisen_parameter": 0.83, "slope_cm-1_per_GPa": 2.4, "kinetic_energy_and_motion": "O 91%"}, {"frequency_cm-1": 303, "symmetry": "B1", "allowed_in": "Raman and infrared", "gruneisen_parameter": 0.68, "slope_cm-1_per_GPa": 2.2, "kinetic_energy_and_motion": "O 61%, Si 34%"}, {"frequency_cm-1": 305, "symmetry": "A2", "allowed_in": "Raman", "gruneisen_parameter": 0.76, "slope_cm-1_per_GPa": 2.5, "kinetic_energy_and_motion": "O 87%"}, {"frequency_cm-1": 330, "symmetry": "A1", "allowed_in": "Raman and infrared", "gruneisen_parameter": 0.67, "slope_cm-1_per_GPa": 2.4, "kinetic_energy_and_motion": "O 99%"}, {"frequency_cm-1": 344, "symmetry": "A2", "allowed_in": "Raman", "gruneisen_parameter": 0.33, "slope_cm-1_per_GPa": 1.2, "kinetic_energy_and_motion": "O 59%, Si 36%"}, {"frequency_cm-1": 348, "symmetry": "B2", "allowed_in": "Raman and infrared", "gruneisen_parameter": 1.09, "slope_cm-1_per_GPa": 4.1, "kinetic_energy_and_motion": "O 88%"}, {"frequency_cm-1": 372, "symmetry": "A1", "allowed_in": "Raman and infrared", "gruneisen_parameter": 0.86, "slope_cm-1_per_GPa": 3.4, "kinetic_energy_and_motion": "O 82%"}, {"frequency_cm-1": 383, "symmetry": "A2", "allowed_in": "Raman", "gruneisen_parameter": 0.47, "slope_cm-1_per_GPa": 1.9, "kinetic_energy_and_motion": "O 69%, Si 21%"}, {"frequency_cm-1": 390, "symmetry": "B1", "allowed_in": "Raman and infrared", "gruneisen_parameter": 0.47, "slope_cm-1_per_GPa": 2.0, "kinetic_energy_and_motion": "O 95%"}, {"frequency_cm-1": 391, "symmetry": "B2", "allowed_in": "Raman and infrared", "gruneisen_parameter": 0.47, "slope_cm-1_per_GPa": 2.0, "kinetic_energy_and_motion": "O 92%"}, {"frequency_cm-1": 429, "symmetry": "A1", "allowed_in": "Raman and infrared", "gruneisen_parameter": 0.16, "slope_cm-1_per_GPa": 0.7, "kinetic_energy_and_motion": "O 66%, Si 26%"}, {"frequency_cm-1": 432, "symmetry": "B1", "allowed_in": "Raman and infrared", "gruneisen_parameter": 0.45, "slope_cm-1_per_GPa": 2.1, "kinetic_energy_and_motion": "O 76%, Si 15%"}, {"frequency_cm-1": 437, "symmetry": "B2", "allowed_in": "Raman and infrared", "gruneisen_parameter": 0.7, "slope_cm-1_per_GPa": 3.3, "kinetic_energy_and_motion": "O 89%"}, {"frequency_cm-1": 446, "symmetry": "A2", "allowed_in": "Raman", "gruneisen_parameter": 0.47, "slope_cm-1_per_GPa": 2.3, "kinetic_energy_and_motion": "O 67%, Si 19%"}, {"frequency_cm-1": 457, "symmetry": "A1", "allowed_in": "Raman and infrared", "gruneisen_parameter": 0.54, "slope_cm-1_per_GPa": 2.7, "kinetic_energy_and_motion": "O 75%"}, {"frequency_cm-1": 464, "symmetry": "B1", "allowed_in": "Raman and infrared", "gruneisen_parameter": 0.3, "slope_cm-1_per_GPa": 1.5, "kinetic_energy_and_motion": "O 65%, Si 32%"}, {"frequency_cm-1": 470, "symmetry": "B2", "allowed_in": "Raman and infrared", "gruneisen_parameter": 0.56, "slope_cm-1_per_GPa": 2.8, "kinetic_energy_and_motion": "O 86%"}, {"frequency_cm-1": 495, "symmetry": "B1", "allowed_in": "Raman and infrared", "gruneisen_parameter": 0.51, "slope_cm-1_per_GPa": 2.7, "kinetic_energy_and_motion": "O 68%, Si 20%"}, {"frequency_cm-1": 515, "symmetry": "A1", "allowed_in": "Raman and infrared", "gruneisen_parameter": 0.4, "slope_cm-1_per_GPa": 2.2, "kinetic_energy_and_motion": "O 55%, Be 32%"}, {"frequency_cm-1": 518, "symmetry": "A2", "allowed_in": "Raman", "gruneisen_parameter": 0.15, "slope_cm-1_per_GPa": 0.8, "kinetic_energy_and_motion": "O 47%, Be 32%, Si 21%"}, {"frequency_cm-1": 546, "symmetry": "B2", "allowed_in": "Raman and infrared", "gruneisen_parameter": 0.42, "slope_cm-1_per_GPa": 2.5, "kinetic_energy_and_motion": "O 60%, Be 20%, Si 20%"}, {"frequency_cm-1": 575, "symmetry": "A1", "allowed_in": "Raman and infrared", "gruneisen_parameter": 0.54, "slope_cm-1_per_GPa": 3.3, "kinetic_energy_and_motion": "O 56%, Be 35%"}, {"frequency_cm-1": 577, "symmetry": "A2", "allowed_in": "Raman", "gruneisen_parameter": 0.42, "slope_cm-1_per_GPa": 2.6, "kinetic_energy_and_motion": "O 77%"}, {"frequency_cm-1": 604, "symmetry": "B1", "allowed_in": "Raman and infrared", "gruneisen_parameter": 0.75, "slope_cm-1_per_GPa": 4.9, "kinetic_energy_and_motion": "O 72%, Si 18%"}, {"frequency_cm-1": 612, "symmetry": "B2", "allowed_in": "Raman and infrared", "gruneisen_parameter": 0.77, "slope_cm-1_per_GPa": 5.1, "kinetic_energy_and_motion": "O 74%, Si 17%"}, {"frequency_cm-1": 618, "symmetry": "A2", "allowed_in": "Raman", "gruneisen_parameter": 1.7, "slope_cm-1_per_GPa": 11.3, "kinetic_energy_and_motion": "Be 52%, O 46%; stretches Be–O"}, {"frequency_cm-1": 619, "symmetry": "A1", "allowed_in": "Raman and infrared", "gruneisen_parameter": 1.59, "slope_cm-1_per_GPa": 10.6, "kinetic_energy_and_motion": "O 55%, Be 42%; stretches Be–O"}, {"frequency_cm-1": 688, "symmetry": "A1", "allowed_in": "Raman and infrared", "gruneisen_parameter": 0.73, "slope_cm-1_per_GPa": 5.4, "kinetic_energy_and_motion": "O 56%, Si 32%"}, {"frequency_cm-1": 693, "symmetry": "B2", "allowed_in": "Raman and infrared", "gruneisen_parameter": 0.82, "slope_cm-1_per_GPa": 6.1, "kinetic_energy_and_motion": "O 46%, Si 40%"}, {"frequency_cm-1": 710, "symmetry": "B1", "allowed_in": "Raman and infrared", "gruneisen_parameter": 1.03, "slope_cm-1_per_GPa": 7.8, "kinetic_energy_and_motion": "Be 80%; stretches Be–O"}, {"frequency_cm-1": 721, "symmetry": "B1", "allowed_in": "Raman and infrared", "gruneisen_parameter": 0.77, "slope_cm-1_per_GPa": 6.0, "kinetic_energy_and_motion": "Be 73%, O 21%; stretches Be–O"}, {"frequency_cm-1": 723, "symmetry": "B2", "allowed_in": "Raman and infrared", "gruneisen_parameter": 0.96, "slope_cm-1_per_GPa": 7.5, "kinetic_energy_and_motion": "Be 74%, O 19%; stretches Be–O"}, {"frequency_cm-1": 736, "symmetry": "A2", "allowed_in": "Raman", "gruneisen_parameter": 0.89, "slope_cm-1_per_GPa": 7.1, "kinetic_energy_and_motion": "Be 65%, O 29%; stretches Be–O"}, {"frequency_cm-1": 745, "symmetry": "B2", "allowed_in": "Raman and infrared", "gruneisen_parameter": 0.59, "slope_cm-1_per_GPa": 4.7, "kinetic_energy_and_motion": "Be 60%, O 30%; stretches Be–O"}, {"frequency_cm-1": 766, "symmetry": "A1", "allowed_in": "Raman and infrared", "gruneisen_parameter": 0.84, "slope_cm-1_per_GPa": 6.9, "kinetic_energy_and_motion": "Be 51%, O 28%, Si 21%; stretches Be–O"}, {"frequency_cm-1": 766, "symmetry": "B1", "allowed_in": "Raman and infrared", "gruneisen_parameter": 0.65, "slope_cm-1_per_GPa": 5.4, "kinetic_energy_and_motion": "Be 53%, O 44%; stretches Be–O"}, {"frequency_cm-1": 797, "symmetry": "A2", "allowed_in": "Raman", "gruneisen_parameter": 0.67, "slope_cm-1_per_GPa": 5.8, "kinetic_energy_and_motion": "Be 79%, O 15%; stretches Be–O"}, {"frequency_cm-1": 806, "symmetry": "B2", "allowed_in": "Raman and infrared", "gruneisen_parameter": 0.61, "slope_cm-1_per_GPa": 5.3, "kinetic_energy_and_motion": "O 46%, Be 37%, Si 17%"}, {"frequency_cm-1": 812, "symmetry": "A1", "allowed_in": "Raman and infrared", "gruneisen_parameter": 0.68, "slope_cm-1_per_GPa": 6.0, "kinetic_energy_and_motion": "Be 75%, O 19%; stretches Be–O"}, {"frequency_cm-1": 900, "symmetry": "B1", "allowed_in": "Raman and infrared", "gruneisen_parameter": 0.48, "slope_cm-1_per_GPa": 4.6, "kinetic_energy_and_motion": "O 65%, Si 19%, Be 16%; stretches Si–O"}, {"frequency_cm-1": 920, "symmetry": "A2", "allowed_in": "Raman", "gruneisen_parameter": 0.32, "slope_cm-1_per_GPa": 3.2, "kinetic_energy_and_motion": "O 81%; stretches Si–O"}, {"frequency_cm-1": 934, "symmetry": "A2", "allowed_in": "Raman", "gruneisen_parameter": 0.37, "slope_cm-1_per_GPa": 3.7, "kinetic_energy_and_motion": "O 70%, Si 29%; stretches Si–O"}, {"frequency_cm-1": 935, "symmetry": "A1", "allowed_in": "Raman and infrared", "gruneisen_parameter": 0.48, "slope_cm-1_per_GPa": 4.9, "kinetic_energy_and_motion": "O 56%, Si 43%; stretches Si–O"}, {"frequency_cm-1": 953, "symmetry": "B1", "allowed_in": "Raman and infrared", "gruneisen_parameter": 0.42, "slope_cm-1_per_GPa": 4.3, "kinetic_energy_and_motion": "O 64%, Si 36%; stretches Si–O"}, {"frequency_cm-1": 960, "symmetry": "A1", "allowed_in": "Raman and infrared", "gruneisen_parameter": 0.24, "slope_cm-1_per_GPa": 2.5, "kinetic_energy_and_motion": "O 78%, Si 18%; stretches Si–O"}, {"frequency_cm-1": 963, "symmetry": "B2", "allowed_in": "Raman and infrared", "gruneisen_parameter": 0.39, "slope_cm-1_per_GPa": 4.0, "kinetic_energy_and_motion": "O 62%, Si 37%; stretches Si–O"}, {"frequency_cm-1": 976, "symmetry": "A2", "allowed_in": "Raman", "gruneisen_parameter": 0.3, "slope_cm-1_per_GPa": 3.1, "kinetic_energy_and_motion": "O 61%, Si 38%; stretches Si–O"}, {"frequency_cm-1": 980, "symmetry": "A1", "allowed_in": "Raman and infrared", "gruneisen_parameter": 0.31, "slope_cm-1_per_GPa": 3.2, "kinetic_energy_and_motion": "O 61%, Si 39%; stretches Si–O"}, {"frequency_cm-1": 986, "symmetry": "B1", "allowed_in": "Raman and infrared", "gruneisen_parameter": 0.3, "slope_cm-1_per_GPa": 3.1, "kinetic_energy_and_motion": "O 73%; stretches Si–O"}, {"frequency_cm-1": 999, "symmetry": "B1", "allowed_in": "Raman and infrared", "gruneisen_parameter": 0.25, "slope_cm-1_per_GPa": 2.6, "kinetic_energy_and_motion": "O 64%, Si 33%; stretches Si–O"}, {"frequency_cm-1": 1002, "symmetry": "B2", "allowed_in": "Raman and infrared", "gruneisen_parameter": 0.28, "slope_cm-1_per_GPa": 3.0, "kinetic_energy_and_motion": "O 61%, Si 39%; stretches Si–O"}, {"frequency_cm-1": 1013, "symmetry": "A2", "allowed_in": "Raman", "gruneisen_parameter": 0.33, "slope_cm-1_per_GPa": 3.6, "kinetic_energy_and_motion": "O 71%, Si 28%; stretches Si–O"}, {"frequency_cm-1": 1055, "symmetry": "B2", "allowed_in": "Raman and infrared", "gruneisen_parameter": 0.44, "slope_cm-1_per_GPa": 5.0, "kinetic_energy_and_motion": "O 49%, Be 38%; stretches Be–O"}], "bulk_modulus_GPa": 93, "percent_change_of_axes_for_1_percent_of_volume": {"a": 0.37, "b": 0.29, "c": 0.34}}, "structure": {"cell": {"a": 11.648, "b": 4.918, "c": 4.675}, "sites": [["Ba", "2a", 0, 0.2027, 0], ["Be", "4b", 0.2491, 0.8308, 0.007], ["Si", "4b", 0.1285, 0.675, 0.5209], ["O", "2a", 0, 0.7751, 0.4093], ["O", "4b", 0.133, 0.7302, 0.8603], ["O", "4b", 0.1394, 0.3553, 0.4522], ["O", "4b", 0.2231, 0.8663, 0.3579]], "relaxed_in": "r²SCAN", "starting_structure": "a measured one from the Crystallography Open Database"}, "ground_state": {"method": "r²SCAN", "program": "dft", "energy_above_hull_meV_per_atom": 0, "magnetic_order": "none"}, "notes_on_the_results": {"notes": ["A separate calculation of its harmonic spectrum, by frozen waves, found no imaginary mode at its own wavevectors."]}, "run_times": {"this_property": ["r²SCAN relaxation in a fixed cell, 6 runs (24 atoms, 168 k-points): from 15 s (1 step) to 33 s (5 steps) on 16 vCPUs (AMD EPYC), summing to 2.6 min.", "r²SCAN DFPT Γ-point phonons with their ground state, 3 runs (24 atoms, 32 k-points): 51 to 65 s each on 16 vCPUs (Intel Xeon), summing to 2.8 min.", "Together these used 87 vCPU-minutes."]}}